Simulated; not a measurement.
{"formula": "Hf5Ru4Pd", "space_group": "P4/mmm", "property": "Bader charges", "method": {"name": "r²SCAN, with Bader's analysis of the density", "program": "our DFT code", "known_error": "In our tests on over 100 crystals, our DFT code's and VASP's mean charges of an element differed by 0.01 e in the median, and by about 0.3 e at most, in perchlorates, where our DFT code's match a calculation with all the electrons."}, "notes": ["A Bader charge is not an oxidation state: in a salt it's usually smaller, and in an alloy it also counts how the atoms share the space.", "Our own script averages the atoms' charges, and gives any maximum of the density on a bond between two like atoms of a non-metal or metalloid to those atoms.", "Electrons between the atoms, as in an electride, count as an atom's unless the density has a maximum there.", "The values leave out spin–orbit coupling."], "structure": {"cell": {"a": 3.209, "c": 16.645}, "sites": [["Hf", "1a", 0, 0, 0], ["Hf", "2g", 0, 0, 0.1955], ["Hf", "2g", 0, 0, 0.3923], ["Ru", "2h", 0.5, 0.5, 0.0978], ["Ru", "2h", 0.5, 0.5, 0.2945], ["Pd", "1d", 0.5, 0.5, 0.5]], "relaxed_in": "r²SCAN", "starting_structure": "a calculated one from the Alexandria database"}, "values": {"mean_charges_e": {"Hf": 1.57, "Ru": -1.61, "Pd": -1.41}, "mean_basin_volumes_Å3": {"Hf": 13.1, "Ru": 21.0, "Pd": 21.6}}, "ground_state": {"method": "r²SCAN", "program": "our DFT code", "energy_above_hull_meV_per_atom": 32, "magnetic_order": "none"}, "run_times": {"this_property": ["Our DFT code, r²SCAN single point with Bader charges (10 atoms, 484 k-points): 32 s on 4 vCPUs (AMD EPYC)."]}}